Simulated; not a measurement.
{"subject": "Diffusion of one Ru adatom on W(110) with Ge in a quarter of its top layer", "series": ["Adatoms on W(110) with Ge in a quarter of its top layer, in which the adatom changes", "Ru adatoms on W(110), with a solute in a quarter of its top layer, in which the solute changes"], "substrate": "The cell has W₆₀Ge₄ and one adatom, in 10.95 × 10.95 Å at 109°, and is 22.2 Å high. It was cut from the bcc crystal (a = 3.162 Å in r²SCAN+rVV10), with close-packed rows along x, and its lowest 32 atoms are held. The added element's arrangement is a chosen model, p(2×2), and wasn't compared with others, such as mixed, clustered or misfitted ones. The clean slab was relaxed in each semilocal method, also from one random shake, which found nothing lower by over 0.02 eV. No other reconstruction was tried, whatever the real face does.", "method": {"r²SCAN+rVV10": "Plane-wave PAW in the DFT code, with a cutoff of 450 eV (the middle of a smooth one), 3 × 3 k-points centred on Γ, Gaussian smearing of 0.15 eV extrapolated to zero, and a dipole correction. Spin is collinear, with a free moment. Each site and saddle is converged to 0.03 eV/Å on DFT's own forces, and each saddle's DFT curvature along its path is negative or nearly zero, unless a doubt says otherwise. Forces had an SCF tolerance of 1e-6 eV an atom, which is looser than the default. Each energy had the default, and the program's search for lower electronic states.", "PBEsol": "Converged in the same way at its own lattice constant (-0.2%), with a cutoff of 420 eV. Its points began at r²SCAN+rVV10's, and it had no search of its own for other sites or paths.", "RPBE": "Converged in the same way at its own lattice constant (+1.1%), with a cutoff of 420 eV. Its points began at r²SCAN+rVV10's, and it had no search of its own for other sites or paths.", "search": "The learned potential PET-MAD-S v1.6.0 and then PET-OMat-S v1.0.0, corrected to this case's 33 r²SCAN+rVV10 points, proposed the structures. From 14 unlike places it found 2 sites and traced 4 paths between sites, and 5 exchanges with one surface atom, of which DFT followed the lowest if it came within about 0.6 eV of the hops. Every energy here is DFT's, but which sites a saddle joins, and the stability of each point in other directions, rest on that corrected potential.", "left_out": "The energies have no zero-point or thermal part, and no spin–orbit coupling. The cell is neutral, and the surface has no defects but those named."}, "known_errors": ["No measurement on a strained, capped, alloyed or partly covered metal was compared. Against 87 measured barriers on flat faces, mostly of metals, r²SCAN+rVV10's median error is 26% (0.08 eV), more often too high than too low, which misses our mark of 20%. Between cases that share an adatom or a substrate and differ by over 0.1 eV, it has the right order in 169 of 186 pairs, with a mean error of 47% of the mean difference. The measurements have errors too, and those of different laboratories sometimes differ severalfold. On the 67 that all three have, the median errors are 25% in r²SCAN+rVV10, 26% in PBEsol and 19% in RPBE.", "Against 26 measured adsorption energies of metal atoms, nearly all on metals, r²SCAN+rVV10's median error is 26% (0.53 eV; always guessing the measured median gives 15%), and it binds too strongly in 21. That misses our mark of 10%.", "A harder search from other starts, begun on another potential, was made for 24 random cases of this sort. It changed none of 31 barriers by over 0.03 eV, and 2 more had a value in only one of the searches. Rearranged structures are only met by chance, and it met one over 0.1 eV below the usual search's lowest in 1 of those cases. In one its lowest site was 1.6 eV (20%) higher.", "In 15 random cases on flat metals, two more layers with a finer k-mesh and more vacuum changed barriers by a mean of 0.01 eV (2% of their mean size) and at most 0.03 eV, and adsorption energies by a mean of 0.04 eV (1% or less of their mean size) and at most 0.14 eV. In 1 case the larger cell gave no barrier. In one more the two cells' lowest sites were unlike structures, 2.8 eV apart.", "In 11 random cases on flat metals, a wider cell changed barriers by a mean of 0.01 eV (3% of their mean size) and at most 0.07 eV, and adsorption energies by a mean of 0.04 eV (1% of their mean size) and at most 0.11 eV. In one more the two cells' lowest sites were unlike structures, 1.1 eV apart."], "meanings": "An adsorption energy is from the clean slab and the free atom, and is negative where the atom binds. A barrier for hopping is the highest saddle on the lowest route that was found from the adatom's lowest site to a copy of it, less that site's energy. A structure counts as rearranged, and not as a site, if an atom of the slab has left its place, or if the adatom lies over 2 Å below where it would touch the slab from above (by covalent radii).", "energies_eV": {"barrier for hopping, in the easiest direction": {"r²SCAN+rVV10": 0.835, "PBEsol": 0.869, "RPBE": 0.803}, "adsorption energy": {"r²SCAN+rVV10": -5.798, "PBEsol": -6.814, "RPBE": -5.372}, "energy after an exchange, from the adatom's lowest site": {"r²SCAN+rVV10": -1.192}}, "not_found": ["The barrier for exchange with a surface atom isn't given in r²SCAN+rVV10, PBEsol and RPBE. Its saddle lies 0.21, 0.21 and 0.22 eV above the lowest site, but it begins at another site, and in r²SCAN+rVV10 the lowest way to there that was traced takes about 0.70 eV."], "agreement_between_methods": ["The barrier for hopping spans 0.066 eV among these 3 methods, or 8% of their mean size.", "The adsorption energy spans 1.442 eV among these 3 methods, or 24% of their mean size.", "They agree on the sign of each energy that more than one of them gives."], "rates_per_second": {"about": "At 25, 100, 250 and 400 °C, for crossing one copy of that saddle from the site that its barrier counts from, by transition-state theory with no tunnelling or recrossing. Every method takes r²SCAN+rVV10's prefactors, which treat the adatom alone, on a held slab, as a quantum harmonic oscillator. The prefactors haven't been checked against measurements, and an error of 0.1 eV in a barrier changes a rate 49-fold at 25 °C and 5.6-fold at 400 °C.", "hopping, in the easiest direction": {"prefactor": "1.9e12, 1.9e12, 1.9e12, 1.9e12 (from vibrations of 2.8, 3.9 and 6.4 THz at the site, and 5.3 and 6.7 THz across the saddle)", "r²SCAN+rVV10": "1.5e-2, 1.0e1, 1.8e4, 1.1e6", "PBEsol": "3.9e-3, 3.5e0, 8.2e3, 6.1e5", "RPBE": "5.1e-2, 2.8e1, 3.6e4, 1.9e6", "fastest_over_slowest": "13, 7.8, 4.3, 3.1"}}, "routes_in_r²SCAN+rVV10": {"barrier for hopping, in the easiest direction": "Routes of this height span the whole plane. On the corrected potential one of them has 2 moves, of 2.6 and 2.9 Å, and advances by (-5.5, 0.0) Å."}, "sites_and_saddles_in_r²SCAN+rVV10": {"lowest site": {"place": "a long bridge (the lattice's own site)", "nearest_neighbours_A": "2 W at 2.40, 1 Ge at 2.53, 1 W at 2.88", "height_over_the_clean_slab's_outermost_atom_A": 1.38, "most_displaced_atom_of_the_slab": "W, by 0.19 Å", "adatom's_Bader_charge_e": -0.58, "adatom's_Hirshfeld_moment_muB": 0.0, "change_in_the_work_function_eV": -0.29, "atoms_around_the_adatom_A": "Ru 0.00 0.00 0.00; W -1.20 -1.31 -1.62; W 0.83 1.56 -1.62; Ge 1.72 -1.22 -1.39; W -1.93 1.37 -1.64; W -0.10 0.07 -3.77; W -0.15 -3.81 -1.68; W 3.55 1.42 -1.68"}, "saddle of the hop": {"energy_over_the_lowest_site_eV": 0.835, "place": "a short bridge", "nearest_neighbours_A": "1 W at 2.25, 1 Ge at 2.32", "height_over_the_clean_slab's_outermost_atom_A": 1.43, "most_displaced_atom_of_the_slab": "Ge, by 0.46 Å", "adatom's_Bader_charge_e": -0.45, "adatom's_Hirshfeld_moment_muB": 0.24, "cell's_moment_muB": 0.25, "change_in_the_work_function_eV": -0.26, "adatom's_rough_share_of_the_motion_along_the_path": 0.92, "atoms_around_the_adatom_A": "Ru 0.00 0.00 0.00; W 1.50 -0.01 -1.67; Ge -1.74 -0.09 -1.53; W -0.39 -2.56 -1.65; W 0.54 2.52 -1.69; W -2.20 2.59 -1.70; W 2.36 -2.62 -1.71; W -0.36 1.24 -3.82; W 0.50 -1.31 -3.85"}, "saddle of the exchange, whose barrier isn't given": {"energy_over_the_lowest_site_eV": 0.213, "nearest_neighbours_A": "1 Ge at 2.36, 2 W at 2.47, 1 W at 2.49", "height_over_the_clean_slab's_outermost_atom_A": 0.78, "most_displaced_atom_of_the_slab": "Ge, by 1.37 Å, with its neighbours 1 Ru at 2.36, 1 W at 2.49, 2 W at 2.59 Å", "adatom's_Bader_charge_e": -0.66, "adatom's_Hirshfeld_moment_muB": 0.0, "change_in_the_work_function_eV": -0.02, "adatom's_rough_share_of_the_motion_along_the_path": 0.41, "atoms_around_the_adatom_A": "Ru 0.00 0.00 0.00; Ge 1.36 1.93 -0.01; W 1.53 -1.62 -1.07; W -2.04 0.90 -1.07; W -1.31 -1.85 -1.02; W -0.20 -0.28 -3.08; W 3.56 1.03 -1.04; W -0.22 3.69 -1.04; W 2.50 -0.25 -3.19; W -1.07 2.28 -3.19"}, "end of the exchange": {"energy_over_the_lowest_site_eV": -1.192, "nearest_neighbours_A": "1 Ge at 2.38, 1 W at 2.58, 2 W at 2.66, 1 W at 2.70, 2 W at 2.89, 1 W at 3.00, 2 W at 3.02", "height_over_the_clean_slab's_outermost_atom_A": -0.35, "most_displaced_atom_of_the_slab": "Ge, by 2.01 Å, with its neighbours 1 Ru at 2.38, 1 W at 2.55, 2 W at 2.84 Å", "place": "in the place of the atom that it pushed out", "adatom's_Bader_charge_e": -0.75, "adatom's_Hirshfeld_moment_muB": 0.0, "change_in_the_work_function_eV": 0.0, "atoms_around_the_adatom_A": "Ru 0.00 0.00 0.00; Ge 0.88 1.24 1.84; W -0.84 -1.19 -2.12; W 1.01 -2.46 0.06; W -2.66 0.13 0.06; W 1.01 1.43 -2.05; W 2.88 0.17 0.12; W -0.79 2.77 0.12; W -1.73 -2.45 0.02; W -1.71 1.40 -2.06; W 1.89 -1.14 -2.06; W 1.96 2.77 0.10"}, "other site 1": {"energy_over_the_lowest_site_eV": 0.008, "place": "a long bridge (the lattice's own site)", "nearest_neighbours_A": "1 Ge at 2.40, 1 W at 2.41, 2 W at 2.59", "height_over_the_clean_slab's_outermost_atom_A": 1.28, "most_displaced_atom_of_the_slab": "Ge, by 0.59 Å", "adatom's_Bader_charge_e": -0.62, "adatom's_Hirshfeld_moment_muB": 0.27, "cell's_moment_muB": 0.32, "change_in_the_work_function_eV": -0.26, "atoms_around_the_adatom_A": "Ru 0.00 0.00 0.00; Ge -1.21 -1.71 -1.17; W 1.07 1.51 -1.55; W 1.75 -1.17 -1.50; W -1.69 1.26 -1.50; W 0.05 0.08 -3.69"}}, "clean_surface": {"work_function_eV": {"r²SCAN+rVV10": 4.72, "PBEsol": 4.71, "RPBE": 4.45}, "top_layer's_d_band_centre_from_the_Fermi_level_eV": {"r²SCAN+rVV10": {"W": -0.05}}}, "free_atom": {"moment_muB": {"r²SCAN+rVV10": 4.0, "PBEsol": 4.0, "RPBE": 4.0}}, "run_times": ["r²SCAN+rVV10 relaxation of a bulk metal in the DFT code (1 atoms): 9 s on 8 vCPUs (AMD EPYC).", "r²SCAN+rVV10 relaxation of a clean slab (64 atoms): 473 s on 16 vCPUs (AMD EPYC).", "search for sites and paths on the learned potential PET-MAD-S v1.6.0 (65 atoms): 559 s on 8 vCPUs (AMD EPYC).", "r²SCAN+rVV10 single points that steer the search in the DFT code, 8 runs (65 atoms): 202 to 971 s each on 16 vCPUs (AMD EPYC, Intel Xeon).", "search for sites and paths on the learned potential PET-OMat-S v1.0.0, corrected to the DFT points so far, 3 runs (65 atoms): 185 to 547 s each on 8 vCPUs (AMD EPYC, Intel Xeon).", "r²SCAN+rVV10 points that settle a minimum, and its search for lower states, in the DFT code, 3 runs (65 atoms): 582 to 894 s each on 16 vCPUs (AMD EPYC).", "r²SCAN+rVV10 points that settle a saddle, and its search for lower states, in the DFT code, 3 runs (65 atoms): 816 to 1,842 s each on 16 vCPUs (AMD EPYC, Intel Xeon).", "r²SCAN+rVV10 single point of a clean slab, with the search for lower states, in the DFT code (64 atoms): 1,289 s on 16 vCPUs (Intel Xeon).", "r²SCAN+rVV10 states of a free atom in the DFT code (1 atoms): 40 s on 8 vCPUs (AMD EPYC).", "r²SCAN+rVV10 single points for the adatom's vibrations in the DFT code, 2 runs (65 atoms): 246 to 2,114 s each on 16 vCPUs (AMD EPYC, AMD EPYC 9755).", "PBEsol relaxation of a bulk metal in the DFT code (1 atoms): 8 s on 8 vCPUs (AMD EPYC).", "PBEsol relaxation of a clean slab, 2 runs (64 atoms): 38 to 388 s each on 16 vCPUs (AMD EPYC 9755).", "PBEsol single point of a clean slab, with the search for lower states, in the DFT code (64 atoms): 381 s on 16 vCPUs (Intel Xeon).", "PBEsol states of a free atom in the DFT code (1 atoms): 14 s on 8 vCPUs (AMD EPYC).", "PBEsol points that settle a saddle, and its search for lower states, in the DFT code, 3 runs (65 atoms): 300 to 704 s each on 16 vCPUs (AMD EPYC, AMD EPYC 9755).", "PBEsol points that settle a minimum, and its search for lower states, in the DFT code, 2 runs (65 atoms): 334 to 352 s each on 16 vCPUs (AMD EPYC).", "RPBE relaxation of a bulk metal in the DFT code (1 atoms): 7 s on 8 vCPUs (AMD EPYC).", "RPBE relaxation of a clean slab, 2 runs (64 atoms): 22 to 757 s each on 16 vCPUs (AMD EPYC, Intel Xeon).", "RPBE single point of a clean slab, with the search for lower states, in the DFT code (64 atoms): 283 s on 16 vCPUs (AMD EPYC).", "RPBE states of a free atom in the DFT code (1 atoms): 16 s on 8 vCPUs (AMD EPYC).", "RPBE points that settle a saddle, and its search for lower states, in the DFT code, 3 runs (65 atoms): 284 to 477 s each on 16 vCPUs (AMD EPYC, AMD EPYC 9R45).", "RPBE points that settle a minimum, and its search for lower states, in the DFT code, 2 runs (65 atoms): 349 to 441 s each on 16 vCPUs (AMD EPYC)."]}